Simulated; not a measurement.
{"film": "amorphous InGaZnO₄ of low density (5.53 g/cm³)", "defect": "a proton", "series": "Protons in whole cells of amorphous In–Ga–Zn oxides, from film to film", "method": "Plane-wave PAW DFT in our DFT code, at the one k-point (¼, ¼, ¼) and at the film's own fixed lattice. r²SCAN found the structures, with the middle of a smooth cutoff at 330 eV in the searches and then at 540 eV. HSE06, DD-PBE0 and HISS are single points at those structures, at 510 eV. DD-PBE0 has 1/ε∞ = 0.292 of exact exchange, by the film's calculated ε∞, and HISS is a double range-separated hybrid. An even number of electrons was relaxed without spin, and then tested for a lower magnetic state in r²SCAN, but not in the hybrids. \"HSE06, relaxed\" has each structure converged again in HSE06. The search alone was at the k-point (½, ½, ½). A site is named by the metals about its O in the perfect film. The proton was relaxed from three starts on every O, and from more on the lower ones, with no anneal of the film. The hydride was relaxed in holes throughout the cell, and again about the lowest. A minimum or a hop wasn't kept if its atoms that move over 0.5 Å are 20 or more, and form a chain across the cell, and so join their own images. A glass can relax for good when it's disturbed. So at low or limiting minima the defect was undone and the film relaxed, and any gain of over 0.05 eV was added back there, and at each minimum that is nearer to that film than to the first. That test can miss a gain, so a low site may still owe some of its depth to one. It can also find a gain that a form hadn't taken, which puts that form too high. H⁻ was also searched at a few single sites of the same cell, at (¼, ¼, ¼) and with its hops. The lowest of those forms count too where, after tests for a chain and for a gain, they lie clearly under the others in r²SCAN or in a hybrid's single point. At −1, H was also searched throughout the cell as a hydroxyl beside two electrons that metals trap, mostly by drawing two metals together as the O between them made way. That search was at (¼, ¼, ¼), and passed over any form whose undoing left the glass itself lower. Each such form has its own correction for images. It had no hops, so how fast it arises is unknown. Hops between those minima were then tried in rounds, the likeliest to carry the flow first, by nudged elastic bands or from guessed saddles, and each saddle was converged and relaxed down both sides. It gets the lesser of their gains, and lies no lower than either. A converged elastic band also joins its own ends, at its top, and a low one that failed to was run longer, with twice the images. A band can step over a narrow saddle or a gain, or pass through a minimum or a hop that spans the cell, and so may join its ends too low. The search paired only minima whose O lie within 3.5 Å in the perfect film, and tried at most two hops between two O. But the film can shift two O together, so a last stage also allowed pairs whose O lie further apart, and any hop that was guessed to be low. It tried those that were likely to lower the way across, in up to six rounds. The long-range barrier is the top of the lowest way that was found from a site to its own periodic image, over the cell's lowest site, without the zero-point energy. The diffusivity D is that of one defect in equilibrium on the whole periodic network, as the mean of three axes. The search aims at the lowest way in any direction, so D is often that of one channel, which repeats from cell to cell. Rates are from harmonic transition-state theory with quantum modes and no thermal expansion, times Skodje and Truhlar's tunnelling factor for a parabolic barrier. A prefactor is one saddle's rate divided by exp(−barrier/kT), so it includes the zero-point energy, which the barrier leaves out. Every method's rate has r²SCAN's prefactor, in which any other mode within 15 cm⁻¹ of zero counts as 15. The modes are the whole cell's, at the search's settings. A site's share of the time includes its vibrations' free energy, and a rate from the lowest site counts only for that site's share. Only the sites and saddles that matter most were converged at 540 eV, and have their own hybrids and modes. The rest keep the search's energies, moved as those moved on average, though a hybrid can reorder them by a few tenths of an eV. A linear fit of ours, of the hybrids' energies to interatomic distances, then picked any further minima of charge +1 that a hybrid might put under the lowest, and up to three of those were converged too. One was passed over if it lay in another relaxed film, or if its own or a neighbour's undoing showed a gain in r²SCAN, or by that fit one of over half its depth in a hybrid. No value is the fit's. It also picked saddles to converge, where their assumed heights made a hybrid's way across seem too low or too high. A step's free energy is never taken as lower than that of either end. Where unconverged minima more than halved D in that way, the weightiest were converged too. A missed hop would make D too low, and a missed deeper site too high. A real film also has rarer and deeper sites than one cell, and other defects that trap, so fewer defects should move more slowly there. A formation energy has the Fermi level at the same method's conduction edge, with the atoms at rest, counts O from ½O₂ and H from ½H₂, and has Kumagai and Oba's correction for a charge's images, as the mean over the cell's converged structures at that charge. The level is the Fermi level at which the lowest forms that were found at the two charges tie, wherever they lie in the cell. It's counted from that edge, so one in the gap is negative. D at the edge is for the Fermi level at the conduction edge, if the proton freely becomes the cell's lowest hydride or, where that was searched, its lowest hydroxyl beside two trapped electrons, which are assumed not to move. It counts H's own three modes in each. A hydride can in fact hop, which may raise it by several decades where the (+1/−1) level is in the gap, while a lower form at −1 would lower it. In, Ga and Zn count as bonded to O within 2.65, 2.35 and 2.5 Å, and to H within 2.45, 2.2 and 2.25. A bond to O is broken or made if it passes that by 0.15 Å on both sides. Each quantity is over those cells that have it.", "film's_making": "The film is modelled by 8 cubic, periodic and stoichiometric cells of 168 atoms, with no surface and no hydrogen of their own. A learned potential cooled each from a melt, at 10 K/ps from 1,900 to 700 K, in a swollen box that it then released, which left it less dense, with wider voids. r²SCAN relaxed the cells to zero pressure, though a cube keeps a shear stress of about 1 GPa, and aged them: it put a vacancy (neutral, and +2) or a proton at each O, or a hydride beside each metal atom, relaxed, undid that and relaxed again, and kept any form that was over 0.04 eV lower with no O–O or metal–metal bond. A wider search can still find lower ones. A sputtered or ALD film isn't made so, and its structure may differ.", "known_errors": {"sites": "In six cells of different compositions, r²SCAN's search for the proton went on with more starts at every O and about 70% more hops, which lowered the lowest site in one, by 0.06 eV. An anneal by a learned potential, of 32 ps at up to 900 K, then led to a deeper site in two, by 0.12 and 0.18 eV (9 and 15% of the long-range barrier), or in all six, by up to 0.5, if changes that span the cell count. None of those cells was of lowered density. Some of a site's depth in a hybrid may be a gain of the film's that r²SCAN lacks. The remaining tests were of defects at single sites in such films. Forms in five compositions were relaxed again in cells eight times as large, in r²SCAN at the lower cutoff and with no new search. Some bare vacancies then gave their electrons to the band, and fell by 0.4 to 1.5 eV (30% of r²SCAN's gap or more), so the small cell can hold forms that a film wouldn't. They were all three neutral ones whose filled level lay within 0.3 eV of the conduction edge, three of 13 from there to 0.7, and seven of nine at +1 within 0.6, but none of 13 deeper forms. With electrons kept at the defect, 39 levels moved by 0.05 eV (root mean square; 4% of that gap), and 81 formation energies by 0.06, but 20 others, in which more than five atoms move over 0.5 Å, by 0.18 (15%). At the same structures, 16 r²SCAN levels differed in VASP by 0.04 eV, and 40 formation energies by 0.07 (root mean squares; 3 and 5% of the gap). From each method's conduction edge, 29 levels lay on average 0.57 eV higher in r²SCAN than in the RPA with G₀W₀'s edge, and 0.40 higher in HSE06 (19 and 14% of G₀W₀'s gap). DD-PBE0's and HISS's differed from the RPA's by 2 and 5% of it (root mean squares), though their gaps are 17% wider. Those tests were made before the hydroxyl was searched at −1. With about twice the starts its energy stayed within 0.05 eV at 17 of 24 sites, fell at six, by up to 0.3 eV (about 25% of r²SCAN's gap), and rose at one, by 0.4. A site then also starts from the whole cell's other minima, which lowered about one in eight, by a median of 0.3 eV and up to 1.2. Others may be missed by as much. In cells eight times as large, 20 forms with two electrons trapped beside one H were relaxed again too. Five of the nine whose filled level lay over r²SCAN's conduction edge or within 0.3 eV of it gave them to the band, but none of 11 deeper ones. With their electrons kept, their levels moved by 0.05 eV (root mean square; 3% of r²SCAN's gap). With the hydroxyl, 13 r²SCAN levels differed in VASP by 0.02 eV (2% of the gap), and 11 lay on average 0.57 eV over the RPA's, HSE06's 0.36 over, DD-PBE0's 0.04 under and HISS's 0.06 over (19, 12, 1 and 2% of G₀W₀'s gap). The correction for images puts its whole charge at the H, which by a model of two point charges lowers its level by about 0.02 eV.", "diffusion": "In six cells of different compositions, r²SCAN's search went on with more starts at every O and about 70% more hops, but within its limits on which minima it pairs. That moved the barrier by at most 0.04 eV (3%), and D at 300 °C by at most 0.4 of a decade. An anneal by a learned potential, of 32 ps at up to 900 K, then led to a deeper site in two, by 0.12 and 0.18 eV (9 and 15% of the barrier, and about a decade in D), or in all six, by up to 0.5, if changes that span the cell count. In 14 cells the lowest site and the two weightiest saddles were converged again in a cell eight times as large, in r²SCAN at the lower cutoff and with no new search. The heights of 27 saddles moved by 0.12 eV (root mean square; 9% of the mean barrier), and by up to 0.3, while 1 didn't converge. None of those cells was of lowered density. Some of a site's depth in a hybrid may be a gain of the film's that r²SCAN lacks. The remaining tests were of single hops in such films. At the full cutoff and with opposite finite differences, 12 hops' r²SCAN prefactors moved by 0.08 of a decade (root mean square; 20%), but the harmonic approximation itself wasn't tested. At the same structures, 31 r²SCAN barriers differed in VASP by 0.05 eV (root mean square; 6%). Against the RPA at the same structures, 36 barriers of defects with H were on average 12% lower in r²SCAN, and 7 to 8% in HSE06 and DD-PBE0, while HISS's scattered by 12%. For 24 of bare vacancies, the root mean square difference was 5% in HSE06 and DD-PBE0, 10% in r²SCAN and 14% in HISS."}, "lab_check": {"sites": "We found no measured thermodynamic level or formation energy of this defect in an amorphous film, so those and their trends with composition are unchecked. r²SCAN and HSE06 make H a shallow donor in crystalline ZnO, In₂O₃ and β-Ga₂O₃, as H or muonium is observed to be, while DD-PBE0 and HISS put its (+1/−1) level 0.3 eV under β-Ga₂O₃'s conduction edge. In dense amorphous InGaZnO₄ each method makes the lowest H⁺ stabler than the lowest H⁻ up to the conduction edge, in all eight cells, and in HSE06 no neutral atom was stable at any of 58 sites, as measured carriers and muons imply. A hydroxyl beside two trapped electrons, which was searched after that check, is stabler than the cell's lowest H⁺ at the edge in one of them in DD-PBE0 and HISS, and in none in r²SCAN or HSE06. With no bar set, H⁻'s filled level there (at the 50 or so sites where it stood out from the valence band) was on average 27% shallower in HSE06 than a measured state that grows with H but may be OH's, and 3 to 6% deeper in HISS and DD-PBE0. Five of hydrogen's harmonic wavenumbers in crystalline ZnO and In₂O₃ were 5.3% from measured ones in r²SCAN (root mean square, with the stretches' anharmonicity taken out), which just misses our bar of 5%. HSE06's gap of amorphous InGaZnO₄ is 21% under measured ones, and DD-PBE0's and HISS's are 8 to 9% over.", "diffusion": "For H⁺ in crystalline In₂O₃, HSE06's diffusivity at 450 °C was 6 times the measured one, within our bar of 30 times, but its activation energy was 44% (0.21 eV) too high, which misses our bar of 25%. In amorphous InGaZnO₄, HSE06's diffusivity (a geometric mean of eight cells) was off from four measured ones by a factor of 12 (from the logarithms' root mean square), within the bar of 30, being about 12 times too low at 100 °C and 19 times too high at 400. Its activation energy was 54% (0.44 eV) over the slope through those four, which misses the bar of 25%, and the other methods' were 46 to 68% over. The search was widened after the first comparison, in which HSE06 had a factor of 14 and 61%. The four are from one study, by way of a later paper's figure, of films rich in H whose ratio we took to be 1:1:1, and don't lie on one line: deuterium's slope up to 200 °C is 0.89 eV, and H's from 300 °C is 1.29. In crystalline ZnO, where we set no bar as measured slopes disagree, HSE06's diffusivity at 300 °C was about 85 times two measured ones, which traps may lower. Models of films' anneals and transistors' drift that were built on like calculations have missed their tests against measurements."}, "density_g/cm³": 5.53, "cells": 8, "the level (+1/−1) between a cell's lowest forms, with H⁻ alone at −1, from the conduction edge, in eV": {"cells": 8, "mean": {"r²SCAN": 0.89, "HSE06": 0.73, "DD-PBE0": 0.28, "HISS": 0.42, "HSE06, relaxed": 0.69}, "standard_deviation": {"r²SCAN": 0.1, "HSE06": 0.1, "DD-PBE0": 0.1, "HISS": 0.09, "HSE06, relaxed": 0.1}, "least": {"r²SCAN": 0.7, "HSE06": 0.54, "DD-PBE0": 0.09, "HISS": 0.23, "HSE06, relaxed": 0.51}, "most": {"r²SCAN": 1.03, "HSE06": 0.88, "DD-PBE0": 0.42, "HISS": 0.53, "HSE06, relaxed": 0.84}}, "the level (+1/−1) between a cell's lowest forms, with the lower of H⁻ and a hydroxyl beside two trapped electrons, from the conduction edge, in eV": {"cells": 8, "mean": {"r²SCAN": 0.56, "HSE06": 0.37, "DD-PBE0": -0.06, "HISS": 0.16, "HSE06, relaxed": 0.33}, "standard_deviation": {"r²SCAN": 0.13, "HSE06": 0.13, "DD-PBE0": 0.12, "HISS": 0.11, "HSE06, relaxed": 0.13}, "least": {"r²SCAN": 0.42, "HSE06": 0.21, "DD-PBE0": -0.2, "HISS": 0.05, "HSE06, relaxed": 0.16}, "most": {"r²SCAN": 0.78, "HSE06": 0.58, "DD-PBE0": 0.15, "HISS": 0.32, "HSE06, relaxed": 0.54}, "note": "In 1 of those cells it rests on a trap that is shallow in r²SCAN, and half or more of such forms ionised in a larger cell."}, "a cell's lowest formation energy at charge +1, with the Fermi level at the conduction edge, in eV": {"cells": 8, "mean": {"r²SCAN": -1.18, "HSE06": -1.01, "DD-PBE0": -0.58, "HISS": -0.77, "HSE06, relaxed": -0.97}, "standard_deviation": {"r²SCAN": 0.13, "HSE06": 0.14, "DD-PBE0": 0.14, "HISS": 0.15, "HSE06, relaxed": 0.14}, "least": {"r²SCAN": -1.4, "HSE06": -1.28, "DD-PBE0": -0.85, "HISS": -1.06, "HSE06, relaxed": -1.25}, "most": {"r²SCAN": -0.99, "HSE06": -0.84, "DD-PBE0": -0.39, "HISS": -0.54, "HSE06, relaxed": -0.81}}, "a cell's lowest formation energy at charge −1 as H⁻, with the Fermi level at the conduction edge, in eV": {"cells": 8, "mean": {"r²SCAN": 0.6, "HSE06": 0.45, "DD-PBE0": -0.02, "HISS": 0.07, "HSE06, relaxed": 0.41}, "standard_deviation": {"r²SCAN": 0.23, "HSE06": 0.25, "DD-PBE0": 0.25, "HISS": 0.27, "HSE06, relaxed": 0.25}, "least": {"r²SCAN": 0.25, "HSE06": 0.07, "DD-PBE0": -0.4, "HISS": -0.34, "HSE06, relaxed": 0.03}, "most": {"r²SCAN": 0.86, "HSE06": 0.74, "DD-PBE0": 0.28, "HISS": 0.41, "HSE06, relaxed": 0.7}}, "the long-range barrier at charge +1, in eV": {"cells": 8, "mean": {"r²SCAN": 1.31, "HSE06": 1.35, "DD-PBE0": 1.39, "HISS": 1.51, "HSE06, relaxed": 1.35}, "standard_deviation": {"r²SCAN": 0.08, "HSE06": 0.1, "DD-PBE0": 0.12, "HISS": 0.18, "HSE06, relaxed": 0.09}, "least": {"r²SCAN": 1.16, "HSE06": 1.16, "DD-PBE0": 1.16, "HISS": 1.21, "HSE06, relaxed": 1.17}, "most": {"r²SCAN": 1.41, "HSE06": 1.48, "DD-PBE0": 1.52, "HISS": 1.71, "HSE06, relaxed": 1.49}}, "D's activation energy from 100 to 400 °C, in eV": {"cells": 8, "mean": {"r²SCAN": 1.21, "HSE06": 1.24, "DD-PBE0": 1.27, "HISS": 1.4, "HSE06, relaxed": 1.25}, "standard_deviation": {"r²SCAN": 0.11, "HSE06": 0.11, "DD-PBE0": 0.11, "HISS": 0.16, "HSE06, relaxed": 0.1}, "least": {"r²SCAN": 1.04, "HSE06": 1.12, "DD-PBE0": 1.14, "HISS": 1.2, "HSE06, relaxed": 1.13}, "most": {"r²SCAN": 1.39, "HSE06": 1.43, "DD-PBE0": 1.46, "HISS": 1.61, "HSE06, relaxed": 1.44}}, "the formation energy at charge +1 at the top of the lowest way of hops across a cell, with the Fermi level at the conduction edge, in eV": {"cells": 8, "mean": {"r²SCAN": 0.14, "HSE06": 0.34, "DD-PBE0": 0.81, "HISS": 0.74, "HSE06, relaxed": 0.38}, "standard_deviation": {"r²SCAN": 0.09, "HSE06": 0.09, "DD-PBE0": 0.1, "HISS": 0.12, "HSE06, relaxed": 0.08}, "least": {"r²SCAN": 0.01, "HSE06": 0.2, "DD-PBE0": 0.66, "HISS": 0.59, "HSE06, relaxed": 0.24}, "most": {"r²SCAN": 0.33, "HSE06": 0.5, "DD-PBE0": 0.97, "HISS": 0.89, "HSE06, relaxed": 0.53}}, "log10 of D, in cm²/s, at 100 °C": {"cells": 8, "mean": {"r²SCAN": -18.2, "HSE06": -18.6, "DD-PBE0": -18.9, "HISS": -20.2, "HSE06, relaxed": -18.7}, "standard_deviation": {"r²SCAN": 1.7, "HSE06": 1.6, "DD-PBE0": 1.6, "HISS": 2.0, "HSE06, relaxed": 1.6}}, "log10 of D, in cm²/s, at 200 °C": {"cells": 8, "mean": {"r²SCAN": -14.8, "HSE06": -15.0, "DD-PBE0": -15.2, "HISS": -16.2, "HSE06, relaxed": -15.1}, "standard_deviation": {"r²SCAN": 1.4, "HSE06": 1.4, "DD-PBE0": 1.3, "HISS": 1.6, "HSE06, relaxed": 1.4}}, "log10 of D, in cm²/s, at 300 °C": {"cells": 8, "mean": {"r²SCAN": -12.5, "HSE06": -12.7, "DD-PBE0": -12.9, "HISS": -13.6, "HSE06, relaxed": -12.8}, "standard_deviation": {"r²SCAN": 1.2, "HSE06": 1.2, "DD-PBE0": 1.2, "HISS": 1.4, "HSE06, relaxed": 1.2}}, "log10 of D, in cm²/s, at 400 °C": {"cells": 8, "mean": {"r²SCAN": -10.9, "HSE06": -11.1, "DD-PBE0": -11.2, "HISS": -11.8, "HSE06, relaxed": -11.1}, "standard_deviation": {"r²SCAN": 1.1, "HSE06": 1.1, "DD-PBE0": 1.0, "HISS": 1.2, "HSE06, relaxed": 1.1}}, "log10 of D at the edge, in cm²/s, at 100 °C": {"cells": 8, "mean": {"r²SCAN": -18.2, "HSE06": -18.6, "DD-PBE0": -21.0, "HISS": -20.2, "HSE06, relaxed": -18.7}, "standard_deviation": {"r²SCAN": 1.7, "HSE06": 1.6, "DD-PBE0": 2.1, "HISS": 2.0, "HSE06, relaxed": 1.6}}, "log10 of D at the edge, in cm²/s, at 200 °C": {"cells": 8, "mean": {"r²SCAN": -14.8, "HSE06": -15.0, "DD-PBE0": -16.8, "HISS": -16.2, "HSE06, relaxed": -15.1}, "standard_deviation": {"r²SCAN": 1.4, "HSE06": 1.4, "DD-PBE0": 1.6, "HISS": 1.6, "HSE06, relaxed": 1.4}}, "log10 of D at the edge, in cm²/s, at 300 °C": {"cells": 8, "mean": {"r²SCAN": -12.5, "HSE06": -12.7, "DD-PBE0": -14.1, "HISS": -13.7, "HSE06, relaxed": -12.8}, "standard_deviation": {"r²SCAN": 1.2, "HSE06": 1.2, "DD-PBE0": 1.3, "HISS": 1.3, "HSE06, relaxed": 1.2}}, "log10 of D at the edge, in cm²/s, at 400 °C": {"cells": 8, "mean": {"r²SCAN": -10.9, "HSE06": -11.1, "DD-PBE0": -12.2, "HISS": -11.8, "HSE06, relaxed": -11.1}, "standard_deviation": {"r²SCAN": 1.1, "HSE06": 1.1, "DD-PBE0": 1.1, "HISS": 1.2, "HSE06, relaxed": 1.1}}, "r²SCAN's_energy_at_charge_+1,_over_its_cell's_mean,_by_the_metals_about_the_O_eV": {"InZn2": "-0.51, with a standard deviation of 0.32 over 10 sites", "In3": "-0.32, with a standard deviation of 0.27 over 23 sites", "In2Zn": "-0.26, with a standard deviation of 0.20 over 39 sites", "GaZn2": "-0.23, with a standard deviation of 0.32 over 45 sites", "InGaZn": "-0.13, with a standard deviation of 0.29 over 95 sites", "In2Zn2": "-0.04, with a standard deviation of 0.33 over 45 sites", "In2Ga": "-0.02, with a standard deviation of 0.37 over 64 sites", "GaZn3": "0.00, with a standard deviation of 0.47 over 22 sites", "In3Zn": "0.05, with a standard deviation of 0.35 over 42 sites", "InGaZn2": "0.05, with a standard deviation of 0.34 over 56 sites", "InZn3": "0.05, with a standard deviation of 0.25 over 18 sites", "Ga2Zn": "0.10, with a standard deviation of 0.36 over 62 sites", "Ga2Zn2": "0.13, with a standard deviation of 0.27 over 10 sites", "Ga3": "0.14, with a standard deviation of 0.45 over 15 sites", "In2GaZn": "0.15, with a standard deviation of 0.38 over 54 sites", "In4": "0.18, with a standard deviation of 0.27 over 17 sites", "In2Ga2": "0.18, with a standard deviation of 0.29 over 11 sites", "In3Ga": "0.18, with a standard deviation of 0.24 over 19 sites", "InGa2": "0.18, with a standard deviation of 0.37 over 73 sites", "InGa2Zn": "0.22, with a standard deviation of 0.51 over 27 sites"}}